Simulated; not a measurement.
{"formula": "Sc2HfAg", "space_group": "P4/mmm", "property": "electric field gradients and quadrupole couplings", "method": {"name": "r²SCAN", "program": "dft", "known_error": "In our tests on 74 crystals, 83 quadrupole couplings of various elements lay typically 10% from the measured ones, and within 25% four times in five, though small ones can be far off."}, "notes": ["The gradients are for atoms at rest. Vzz is the tensor's principal value of largest size. A coupling is the size of eQVzz/h, for the isotope's tabulated quadrupole moment Q (Stone, IAEA, INDC(NDS)-0833, 2021).", "Spin–orbit coupling is left out, which can move the gradients at and beside Hf. In our tests it moved some heavy elements' by next to nothing, and Bi's in Bi₂Se₃ by over half."], "caution": "Some of these results are doubtful; see the notes after them.", "structure": {"cell": {"a": 3.211, "c": 8.351}, "sites": [["Sc", "2g", 0, 0, 0.2658], ["Hf", "1c", 0.5, 0.5, 0], ["Ag", "1d", 0.5, 0.5, 0.5]], "relaxed_in": "r²SCAN", "starting_structure": "a calculated one from the Alexandria database"}, "values": {"sites": {"Sc": {"Vzz_1e21_V_per_m2": -0.75, "asymmetry": 0.0, "Vzz_axis": "along c", "isotope": "45Sc", "quadrupole_coupling_size_MHz": 3.97, "highest_NQR_line_MHz": 0.85}, "Hf": {"Vzz_1e21_V_per_m2": 5.32, "asymmetry": 0.0, "isotope": "177Hf", "quadrupole_coupling_size_MHz": 433, "highest_NQR_line_MHz": 92.9}, "Ag": {"Vzz_1e21_V_per_m2": -5.04, "asymmetry": 0.0}}}, "ground_state": {"method": "r²SCAN", "program": "dft", "energy_above_hull_meV_per_atom": 46, "magnetic_order": "none"}, "notes_on_the_results": {"notes": ["At Hf and Ag, a coarser mesh of k-points may change the gradient by up to a quarter, or by 0.04 × 10²¹ V/m² where it is small."]}, "run_times": {"this_property": ["r²SCAN single point with electric field gradients (4 atoms, 11,664 k-points): 16 s on 16 vCPUs (AMD EPYC).", "r²SCAN single point with electric field gradients (4 atoms, 4,536 k-points): 23 s on 4 vCPUs (AMD EPYC).", "Together these used 5.8 vCPU-minutes."]}}